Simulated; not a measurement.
{"formula": "AlP", "space_group": "F-43m", "property": "the gap's shift by zero-point motion and by warming, and its slope", "method": {"name": "the gap with temperature, starting from the crystal as relaxed in r²SCAN", "program": "VASP 6.6.1; our DFT code; the learned potential PET-OMAD; the learned potential PET-MAD", "settings": {"functional": "r2SCAN"}, "run_in": "r²SCAN", "by_quantity": ["band gap: r²SCAN's gap plus its shift to 300 K, by r²SCAN's harmonic phonons, and in part a learned potential's expansion of a structure that it relaxed and DFT didn't", "slope of the gap with temperature, zero-point shift of the gap: r²SCAN's harmonic phonons, and in part a learned potential's expansion of a structure that it relaxed and DFT didn't"], "in_general": "Second-order perturbation theory (Allen, Heine and Cardona, non-adiabatic) shifts the ground state's band edges by PBEsol's or r²SCAN's harmonic phonons, corrected for long polar waves. Thermal expansion comes from a learned potential, which relaxes the crystal itself, and its effect from the ground state's method. Anharmonicity, spin–orbit coupling and excitons are omitted. PBE's zero-point shifts mostly lie within 25% of measured ones (Miglio and others, 2020), and slopes are usually too gentle. A run that names no functional takes r²SCAN where the tool allows that for the crystal, and otherwise PBEsol. In our tests on 15 crystals, r²SCAN's zero-point shifts were 40% over measured ones at the median. PBEsol's shifts are ABINIT's or Quantum ESPRESSO 7.5's, with our own pseudopotentials. r²SCAN's are VASP's, from displaced supercells. Our scripts join the sums and work out α, the expansion, supercells' force constants and, outside ABINIT, the longest waves."}, "caution": "Some of these results are doubtful; see the notes after them.", "values": {"zero-point_shift_of_the_gap_with_r²SCAN's_phonons_in_meV": -93, "shift_of_the_gap_at_300_K_from_the_static_crystal's_with_r²SCAN's_phonons_in_meV": -157, "change_of_the_gap_with_temperature_near_300_K_with_r²SCAN's_phonons_in_meV/K": -0.339, "change_of_the_gap_with_temperature_near_300_K_at_a_fixed_lattice_with_r²SCAN's_phonons_in_meV/K": -0.354, "zero-point_shift_of_the_gap_at_a_fixed_lattice_with_r²SCAN's_phonons_in_meV": -102, "shift_of_the_gap_at_300_K_at_a_fixed_lattice_with_r²SCAN's_phonons_in_meV": -167, "band_gap_at_300_K_with_r²SCAN's_phonons_in_eV": 1.77, "Fröhlich_coupling_α_of_the_more_strongly_coupled_carrier_with_r²SCAN's_phonons": 0.4}, "structure": {"cell": {"a": 5.479}, "sites": [["Al", "4a", 0, 0, 0], ["P", "4c", 0.25, 0.25, 0.25]], "relaxed_in": "r²SCAN", "starting_structure": "a measured one from the Crystallography Open Database"}, "notes_on_the_results": {"notes": ["The gap with temperature, by the non-adiabatic theory of Allen, Heine and Cardona in VASP, with r²SCAN's electrons and harmonic phonons in the ground state's own cell. Between the ground state's band edges this calculation has a gap of 1.93 eV.", "At a fixed lattice, zero-point motion moves the valence edge (at Γ) by +61 meV and the conduction edge (at X) by −41, and so the gap by −102. At 300 K these are +104, −63 and −167 meV.", "For comparison, the long-range field of polar phonons alone would bind a hole by 25 meV (α = 0.4, with ⟨√m⟩² = 0.74 electron masses), and an electron by 17 meV (α = 0.27, with ⟨√m⟩² = 0.35 electron masses). That is Fröhlich's αħω, with ε∞ = 7.3, ε₀ = 9.5 and a mean polar phonon of 62 meV. The Born charges and ε∞ are by perturbation theory in our DFT code, with r²SCAN.", "The phonons' mean energy is 38 meV. The atoms' root mean square displacements along one axis at 0 and 300 K are, in pm: Al 5.1 and 8.6; P 4.8 and 8.2.", "The thermal expansion is by the quasi-harmonic approximation to first order, in the learned potential PET-OMAD, on a structure that the potential relaxed and DFT didn't. Put on the ground state's own cell, it changes the volume by +0.51% at 0 K and +0.57% at 300 K. In r²SCAN that moves the gap by +9 and +10 meV, with a slope of +0.015 meV/K near 300 K. A second learned potential, PET-MAD, gives its own expansion, likewise of a structure that it relaxed, by which the gap in r²SCAN moves by +11 and +15 meV, with a slope of +0.030 meV/K. Such potentials' expansions are typically 10 to 20% off measurement.", "In all, the gap lies −93 meV from the static crystal's at 0 K, and −157 meV at 300 K. Near 300 K it changes by −0.339 meV/K: −0.354 by vibrations and +0.015 by expansion. With r²SCAN's static gap of 1.93 eV, that leaves 1.77 eV at 300 K.", "The phonons were calculated in one supercell, of 54 atoms and with one wave vector for its electrons, and interpolated to a mesh of 32×32×32, with a correction for longer polar waves. Halving that mesh moves the shifts at 0 and 300 K by 2 and 2 meV, and the slope by 0.02 meV/K. The interpolation has the atoms' dipoles but not their quadrupoles, which overstates the piezoelectric coupling to sound, and can steepen the gap's fall by a few hundredths of a meV/K."], "on_the_method": {"caveats": ["A second learned potential, PET-MAD, gives its own expansion, likewise of a structure that it relaxed, by which the gap in r²SCAN moves by +11 and +15 meV, with a slope of +0.030 meV/K. Such potentials' expansions are typically 10 to 20% off measurement."]}}, "run_times": {"this_calculation": ["Our DFT code, r²SCAN single point, 8 runs (2 atoms): from 1 s (6×6×6 k-mesh) to 3 s (1,024 k-points) on 4 vCPUs (Intel Xeon), summing to 12 s.", "Our DFT code, r²SCAN DFPT permittivity and Born charges with their ground state (2 atoms, 6×6×6 k-mesh, 6×6×6 k-mesh for the field's response in a reduced basis): 8 s on 4 vCPUs (Intel Xeon 6975P-C).", "The learned potential PET-OMAD, relaxation, and quasi-harmonic phonons in supercells (2-atom unit cell): 18 s on 4 vCPUs (Intel Xeon).", "Our DFT code, r²SCAN single point with band energies, 7 runs (2 atoms, 6×6×6 k-mesh, bands at 32 k-points): 1 to 3 s each on 4 vCPUs (Intel Xeon), summing to 11 s.", "The learned potential PET-MAD, relaxation, and quasi-harmonic phonons in supercells (2-atom unit cell): 26 s on 4 vCPUs (Intel Xeon)."]}}